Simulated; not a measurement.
{"formula": "NbS4", "space_group": "C2/c", "property": "surface energy and band edges", "of": {"face": "(1 1 -1)", "termination": "3 S, with S at 0.53 Å beneath it as cut"}, "method": {"name": "r²SCAN+rVV10 on a slab, with HSE06 for the band edges that are marked so", "program": "dft", "known_error": "In our tests on ten faces, ionisation energies were on average 0.4 eV off in HSE06 and 0.8 in r²SCAN, and up to 1.1 and 1.7 too low (MgO), and seven faces' affinities 0.3 and 0.4 eV off on average, and up to 0.9 and 1.2; the surface energy is untested."}, "notes": ["Layers, chains or molecules can stay where the learned potential left them, with forces under the limit, so the outer atoms' moves are unsure.", "The cut breaks no bond between nearest neighbours.", "The slab is bare and stoichiometric. A learned potential (PET-OMat) chose its cut and starting positions, from which r²SCAN+rVV10 relaxed it, with its middle held. A reconstruction may have been missed."], "caution": "The crystal's structure or ground state is in some doubt; see the notes after the results.", "structure": {"cell": {"a": 13.261, "b": 10.491, "c": 7.012, "beta": 112.78}, "sites": [["Nb", "8f", 0.133, 0.2516, 0.3828], ["S", "8f", 0.0114, 0.1539, 0.019], ["S", "8f", 0.03, 0.3488, 0.0361], ["S", "8f", 0.2265, 0.3099, 0.7564], ["S", "8f", 0.2474, 0.4407, 0.5558]], "relaxed_in": "r²SCAN+rVV10", "starting_structure": "a guess, made by putting other elements into another crystal's structure, and relaxing or resizing it with learned potentials", "slab": {"atoms": 60, "thickness_A": 17.3, "surface_cell": {"a": 8.45, "b": 9.2, "gamma": 91.1}}}, "values": {"surface_energy_J_per_m2": 0.15, "ionisation_energy_eV": 4.85, "electron_affinity_eV": 3.76, "ionisation_energy_hse06_eV": 5.14, "electron_affinity_hse06_eV": 3.53, "gap_at_face_eV": 1.09, "tensile_surface_stress_averaged_over_directions_N_per_m": 0.0, "outer_atoms_move_out_from_slab_middle_A": {"S": 0.0}}, "ground_state": {"method": "r²SCAN+rVV10", "program": "dft", "energy_above_hull_meV_per_atom": 16, "magnetic_order": "none"}, "notes_on_the_results": {"notes": ["The remaining notes are on the crystal's structure and ground state.", "Learned potentials relaxed some other structures of this formula and put them higher, and DFT didn't calculate them, so one may still be lower.", "At its size, the gap in r²SCAN+rVV10 is typically 20 to 40% too narrow, by our tests, and can be under half the real one."]}, "run_times": {"this_property": ["The learned potential PET-OMat, first guess at the structure, which DFT may not use (20 atoms): 11 s on 4 vCPUs (AMD EPYC).", "The learned potential PET-OMat, screening and relaxations of candidate slabs, 3 runs (at most 128 atoms): from 95 s (1 face) to 8.1 min (13 faces) on 16 vCPUs (AMD EPYC), summing to 13 min.", "r²SCAN+rVV10 relaxation in a fixed cell, 6 runs (cell with vacuum): from 25 s (40 atoms, 4 k-points, 7 steps) to 61 s (100 atoms, 4 k-points, 4 steps) on 16 vCPUs (AMD EPYC), summing to 3.6 min.", "r²SCAN+rVV10 single point, 10 runs: from 6 s (20 atoms, 45 k-points) to 39 s (100 atoms, 4 k-points, cell with vacuum) on 16 vCPUs (AMD EPYC), summing to 2.6 min.", "r²SCAN+rVV10 single point, 2 runs: 13 s (20 atoms, 30 k-points) and 24 s (40 atoms, 2 k-points, cell with vacuum) on 4 vCPUs (AMD EPYC).", "r²SCAN+rVV10 single point with band energies, 3 runs (cell with vacuum): from 45 s (60 atoms, 9 k-points, bands at 17 k-points) to 70 s (100 atoms, 4 k-points, bands at 12 k-points) on 16 vCPUs (AMD EPYC), summing to 2.9 min.", "r²SCAN+rVV10 single point with band energies, 2 runs (20 atoms, bands at 1 k-point): 10 s (18 k-points) and 14 s (36 k-points) on 4 vCPUs (AMD EPYC).", "HSE06 single point with band energies (20 atoms, 36 k-points, bands at 5 k-points): 28 s on 32 vCPUs (AMD EPYC).", "HSE06 single point, 2 runs (40 atoms, cell with vacuum): 2.5 min (2 k-points) and 10 min (4 k-points) on 16 vCPUs (AMD EPYC).", "HSE06 single point (60 atoms, 2 k-points, cell with vacuum): 17 min on 32 vCPUs (AMD EPYC).", "Together these used 18 vCPU-hours.", "These runs were for 3 cuts of its faces together."]}}